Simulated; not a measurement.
{"formula": "Sc2Mg3Zr", "space_group": "P4/mmm", "property": "a calculation that gave no result", "of": {"calculation": "magnetocrystalline anisotropy", "settings": {"functional": "r2SCAN", "self-consistent": false}}, "method": {"name": "magnetocrystalline anisotropy, for the crystal as relaxed in r²SCAN", "program": "dft"}, "caution": "The crystal's structure or ground state is in some doubt; see the notes after the results.", "structure": {"cell": {"a": 3.531, "c": 10.948}, "sites": [["Sc", "2g", 0, 0, 0.1736], ["Mg", "1c", 0.5, 0.5, 0], ["Mg", "2h", 0.5, 0.5, 0.3373], ["Zr", "1b", 0, 0, 0.5]], "relaxed_in": "r²SCAN", "starting_structure": "a calculated one from the Alexandria database"}, "ground_state": {"method": "r²SCAN", "program": "dft", "energy_above_hull_meV_per_atom": 54, "magnetic_order": "ferromagnetic", "kind_of_order_is_decided_in_this_method": false}, "notes_on_the_results": {"notes": ["The anisotropy is not settled, since the spins' response to spin–orbit coupling could not be solved.", "The remaining notes are on the crystal's structure and ground state.", "The magnetic order is undecided, since the lowest states are too close to rank with confidence. DFT often gives a metal weak moments that the real one lacks, so this one's may not be real."]}, "run_times": {"this_calculation": ["r²SCAN single point with force-theorem magnetic anisotropy, stopped by an error (6 atoms, 288 k-points, spin-polarised): 17 s on 16 vCPUs (AMD EPYC)."]}}